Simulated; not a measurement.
{"formula": "C8H8Ag2N6O11Zn", "space_group": "P-1", "property": "band gap", "method": {"name": "HSE06, without phonons or spin–orbit coupling, but for the values that name the coupling", "program": "dft", "known_error": "In our tests on 80 compounds of Cu or Ag, HSE06 missed the measured gap by 0.35 eV on average, and was usually too narrow."}, "notes": ["HSE06's band edges were sought on its k-mesh, at points where the ground state's bands lie at or near their edges, and where its own levels pointed to a narrower gap. So a place that symmetry doesn't fix is usually taken from those bands, and is only rough.", "Coordinates of k are in the reciprocal axes of the conventional cell."], "structure": {"cell": {"a": 6.107, "b": 8.546, "c": 14.314, "alpha": 75.07, "beta": 89.92, "gamma": 89.53}, "sites": [["Ag", "2i", 0.1252, 0.07, 0.3923], ["Ag", "2i", 0.2087, 0.4872, 0.7592], ["Zn", "2i", 0.0411, 0.9422, 0.145], ["C", "2i", 0.1711, 0.2802, 0.0652], ["C", "2i", 0.1922, 0.2582, 0.1695], ["C", "2i", 0.2114, 0.4064, 0.984], ["C", "2i", 0.2888, 0.5731, 0.9766], ["C", "2i", 0.3728, 0.4794, 0.3901], ["C", "2i", 0.3835, 0.1566, 0.5868], ["C", "2i", 0.4625, 0.7859, 0.4949], ["C", "2i", 0.4702, 0.6549, 0.5767], ["O", "2i", 0.0436, 0.7653, 0.2686], ["O", "2i", 0.1516, 0.1226, 0.2234], ["O", "2i", 0.1902, 0.4755, 0.4382], ["O", "2i", 0.2009, 0.2326, 0.5808], ["O", "2i", 0.2485, 0.3789, 0.2027], ["O", "2i", 0.2803, 0.9855, 0.8273], ["O", "2i", 0.3136, 0.6666, 0.8951], ["O", "2i", 0.3246, 0.606, 0.0572], ["O", "2i", 0.3578, 0.8809, 0.1138], ["O", "2i", 0.4144, 0.5934, 0.32], ["O", "2i", 0.4402, 0.0391, 0.6536], ["N", "2i", 0.0924, 0.1566, 0.034], ["N", "2i", 0.0877, 0.2013, 0.9391], ["N", "2i", 0.1595, 0.3519, 0.9069], ["N", "2i", 0.1662, 0.7857, 0.5783], ["N", "2i", 0.2714, 0.8624, 0.4984], ["N", "2i", 0.283, 0.66, 0.6262], ["H", "2i", 0.0418, 0.229, 0.6733], ["H", "2i", 0.1858, 0.7112, 0.2893], ["H", "2i", 0.1839, 0.3747, 0.497], ["H", "2i", 0.3007, 0.868, 0.8571], ["H", "2i", 0.3255, 0.0035, 0.7578], ["H", "2i", 0.378, 0.7851, 0.0892], ["H", "2i", 0.4975, 0.9187, 0.1333], ["H", "2i", 0.2833, 0.4791, 0.1443]], "relaxed_in": "r²SCAN+rVV10", "starting_structure": "a measured one from the Crystallography Open Database"}, "values": {"band_gap_eV": 3.8, "gap_type": "indirect", "valence_top_at": "zone-boundary point k = (0.5, 0.5, 0)", "conduction_bottom_at": "zone-boundary point k = (0, 0.5, 0.5)", "least_direct_gap_eV": 3.85, "least_direct_gap_at": "near k = (0.12, −0.46, 0.22)", "band_gap_with_spin_orbit_eV": 3.78}, "ground_state": {"method": "r²SCAN+rVV10", "program": "dft", "energy_above_hull_meV_per_atom": 183, "band_gap_eV": 2.55, "magnetic_order": "none"}, "notes_on_the_results": {"notes": ["The gap with spin–orbit coupling is HSE06's, less the 0.02 eV that the coupling takes from the gap in r²SCAN on this structure."]}, "run_times": {"this_property": ["HSE06 single point with band energies (72 atoms, 12 k-points, bands at 5 k-points): 54 s on 32 vCPUs (AMD EPYC).", "r²SCAN single point, 2 runs (72 atoms): 12 s (18 k-points) and 32 s (64 k-points) on 16 vCPUs (AMD EPYC).", "r²SCAN single point with band energies, 2 runs (72 atoms, 18 k-points): 34 s (bands at 44 k-points) and 46 s (bands at 80 k-points) on 16 vCPUs (AMD EPYC).", "r²SCAN+SOC single point with band energies (72 atoms, 18 k-points, with a search for the band edges over many further k-points): 1.9 min on 16 vCPUs (AMD EPYC).", "Together these used 92 vCPU-minutes.", "Of these, the runs added for a study of the band edges with spin–orbit coupling (methods run: r²SCAN, r²SCAN+SOC) used 63 vCPU-minutes.", "A calculation may also rest on runs that weren't added for it."]}}